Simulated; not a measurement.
{"material": "P4/nmm Ta₂Se(001) on P6₃/mmc Ru(0001)", "family": "joints between two conductors", "design": {"substrate": "Ru", "film": "Ta2Se", "fit": 1}, "method": "One abrupt interface between two stoichiometric slabs in vacuum, at 0 K, with the film strained to the substrate. Indices are on the axes of each space group's standard setting. Each crystal was relaxed beforehand in r²SCAN+rVV10 in VASP. The learned potential PET-MAD ranked its faces and endings, and with D3 chose the arrangement, and but for magnetic metals and some other magnets set the film's thinning and inner displacements and each slab's far face, which DFT holds as they are. r²SCAN+rVV10 in our DFT code (PAW, 480 eV, dipole correction) relaxed up to 6 Å on each side of the interface, and the same atoms of each slab alone, for up to three pairs of endings. The values are those of the pair with the highest work of separation less the cost of its two cuts, which is the potential's less what the bare slabs gain in DFT.", "check_against_measurements": {"summary": "The works were compared with published values for 30 pairs. The 6 pairs of solid elements, whose values rest on estimated surface energies, were 0.27 J/m² off (root mean square), but the 24 of a metal on a carbide, nitride or boride, mostly measured as liquid drops and then raised by 28% (the median by which the solid metals' calculated surface energies exceed their liquids' measured surface tensions), were 1.3 J/m² too high on average, and their differences hardly beat predicting none (1.15 against 1.26 J/m²). The work functions of 41 faces, nearly all of elements, were 0.31 eV off, and 0.11 eV too low on average. Works between other compounds, and the distance, are unchecked. About a fifth of the library was added after this comparison: most of its magnets, ordered alloys and semimetals, every crystal of over 24 atoms, and those with Pr, Nd or a noble gas.", "properties": {"work of separation": {"bar": "missed, with an error in a change of 1.18 J/m², against a bar of 0.45 and 1.44 for predicting no change", "least_change_taken_as_resolved": "1.45 J/m²"}, "contact potential": {"bar": "missed, with an error in a change of 0.41 eV, against a bar of 0.30 and 0.82 for predicting no change", "least_change_taken_as_resolved": "0.45 eV"}}}, "warnings": ["Nothing tests how far the two crystals would react in time, or whether this interface could be grown. Other faces, endings or oxygen contents can give very different values."], "substrate": {"formula": "Ru", "space_group": "P6_3/mmc", "lattice_lengths_A": [2.699, 2.699, 4.267], "face": "(0001)", "cells_in_the_ending": 1, "outer_planes_before_relaxing": "Ru, Ru at 2.1 Å", "bare_work_function_eV": 5.15}, "film": {"formula": "Ta2Se", "space_group": "P4/nmm", "lattice_lengths_A": [3.366, 3.366, 9.98], "face": "(001)", "cells_in_the_ending": 1, "outer_planes_before_relaxing": "Se, Ta at 1.2 Å, Ta at 2.8 Å", "on_the_relaxed_bare_face": "each element's outermost atom lies at a depth of 0.0 Å for Se and 1.2 Å for Ta", "note": "The lattice lengths are the unstrained crystal's, and the bare levels the strained film's.", "bare_work_function_eV": 3.76}, "fit": "5 cells of Ta₂Se(001) on 9 of Ru(0001), with [110] along [1-100], in 56.8 Å² and 114 atoms; the film is strained by +2.1% and −1.8% in the plane and +0.2% along its normal", "values": {"work_of_separation_J_per_m2": 1.58, "shortest_distance_across_A": 2.44, "contact_potential_eV": -1.39}, "standard_errors": {}, "definitions": {"work_of_separation_J_per_m2": "The energy to part the interface into two relaxed slabs, with the film still strained.", "shortest_distance_across_A": "The shortest distance between an atom of the substrate and one of the film.", "contact_potential_eV": "The film's work function less the substrate's, on the bare faces that join."}, "search": ["the learned potential PET-MAD, with D3's dispersion, relaxed 32 placings, and has a work of separation of 1.84 J/m² for this one", "Ru ends, before relaxing and in one cell of its face, in Ru, Ru at 2.1 Å", "Ta₂Se ends, before relaxing and in one cell of its face, in Se, Ta at 1.2 Å, Ta at 2.8 Å"], "other_endings": [], "bonding": "shortest distance across 2.44 Å (Se–Ru, the film's atom first); contacts within 1.17 times their covalent radii and 0.7 Å of both atoms' shortest: Se–Ru 12.3 per nm² at 2.44–2.76 Å, Ta–Ru 3.5 per nm² at 3.48–3.49 Å", "structure": {"cell_A": [[0.0, 4.675, 0.0], [-12.146, -2.338, 0.0], [0.0, 0.0, 43.2]], "symbols": "Ru Ru Ru Ru Ru Ru Ru Ru Ru Ru Ru Ru Ru Ru Ru Ru Ru Ru Ru Ru Ru Ru Ru Ru Ru Ru Ru Ru Ru Ru Ru Ru Ru Ru Ru Ru Ru Ru Ru Ru Ru Ru Ru Ru Ru Ru Ru Ru Ru Ru Ru Ru Ru Ru Se Ta Ta Ta Ta Se Se Ta Ta Ta Ta Se Se Ta Ta Ta Ta Se Se Ta Ta Ta Ta Se Se Ta Ta Ta Ta Se Se Ta Ta Ta Ta Se Se Ta Ta Ta Ta Se Se Ta Ta Ta Ta Se Se Ta Ta Ta Ta Se Se Ta Ta Ta Ta Se", "substrate_atoms": 54, "positions_from_the_learned_potential_A": [[-10.8, 1.56, 6.61], [-9.45, 0.78, 8.66], [-10.8, 1.56, 10.82], [-9.45, 0.78, 12.93], [-10.79, 1.56, 15.09], [-9.43, 0.76, 17.14], [-8.1, 1.56, 6.61], [-6.75, 0.78, 8.66], [-8.1, 1.56, 10.82], [-6.75, 0.78, 12.93], [-8.1, 1.55, 15.08], [-6.75, 0.76, 17.1], [-9.45, -0.78, 6.61], [-8.1, -1.56, 8.66], [-9.45, -0.78, 10.82], [-8.1, -1.56, 12.93], [-9.45, -0.78, 15.09], [-8.08, 3.1, 17.13], [-5.4, 1.56, 6.61], [-4.05, 0.78, 8.66], [-5.4, 1.56, 10.82], [-4.05, 0.78, 12.93], [-5.39, 1.55, 15.08], [-4.06, 0.76, 17.15], [-6.75, -0.78, 6.61], [-5.4, 3.12, 8.66], [-6.75, -0.78, 10.82], [-5.39, 3.12, 12.93], [-6.75, -0.79, 15.06], [-5.41, 3.1, 17.13], [-2.7, 1.56, 6.61], [-1.35, 0.78, 8.66], [-2.7, 1.56, 10.82], [-1.35, 0.78, 12.93], [-2.7, 1.56, 15.09], [-1.35, 0.76, 17.12], [-4.05, 3.89, 6.61], [-2.7, 3.12, 8.66], [-4.05, 3.89, 10.82], [-2.7, 3.11, 12.93], [-4.04, 3.89, 15.09], [-2.69, 3.1, 17.16], [-12.15, -0.78, 6.61], [-10.8, -1.56, 8.66], [-0.0, 1.56, 10.82], [-10.79, -1.56, 12.93], [-12.14, -0.79, 15.08], [-10.8, -1.57, 17.16], [-1.35, 3.89, 6.61], [-12.15, 0.78, 8.66], [-1.35, 3.89, 10.82], [-12.14, 0.78, 12.93], [-1.36, 3.89, 15.08], [-12.14, 0.77, 17.12], [-11.58, -1.7, 36.59], [-1.87, 0.63, 35.38], [-11.58, -1.7, 33.78], [-1.86, 0.63, 32.26], [-11.58, -1.7, 30.63], [-1.86, 0.63, 29.41], [-11.58, -1.71, 26.62], [-1.86, 0.63, 25.4], [-11.58, -1.7, 23.78], [-1.86, 0.63, 22.29], [-11.57, -1.7, 20.62], [-1.88, 0.63, 19.49], [-4.3, 0.63, 36.59], [-6.73, 0.63, 35.38], [-4.29, 0.63, 33.78], [-6.72, 0.63, 32.26], [-4.29, 0.63, 30.63], [-6.72, 0.63, 29.41], [-4.29, 0.63, 26.62], [-6.72, 0.63, 25.4], [-4.29, 0.63, 23.78], [-6.72, 0.63, 22.29], [-4.29, 0.63, 20.58], [-6.73, 0.64, 19.51], [-1.87, 2.97, 36.59], [-4.3, 2.97, 35.38], [-1.86, 2.97, 33.78], [-4.29, 2.97, 32.26], [-1.86, 2.97, 30.63], [-4.29, 2.97, 29.41], [-1.87, 2.97, 26.62], [-4.29, 2.97, 25.4], [-1.86, 2.97, 23.78], [-4.3, 2.97, 22.25], [-1.89, 2.97, 20.62], [-4.26, 2.95, 19.34], [-9.16, 0.63, 36.59], [-11.59, 0.63, 35.38], [-9.15, 0.63, 33.78], [-11.58, 0.63, 32.26], [-9.15, 0.63, 30.63], [-11.58, 0.63, 29.41], [-9.15, 0.63, 26.62], [-11.58, 0.63, 25.4], [-9.15, 0.63, 23.78], [-11.59, 0.63, 22.29], [-9.17, 0.63, 20.58], [-11.58, 0.63, 19.48], [-6.73, 2.97, 36.59], [-9.16, -1.71, 35.38], [-6.72, 2.97, 33.78], [-9.15, -1.7, 32.26], [-6.72, 2.97, 30.63], [-9.15, -1.7, 29.41], [-6.72, 2.97, 26.62], [-9.15, -1.7, 25.4], [-6.72, 2.97, 23.78], [-9.15, -1.71, 22.25], [-6.73, 2.98, 20.62], [-9.2, -1.72, 19.35]], "relaxed_positions_A": [[-10.8, 1.56, 6.61], [-9.45, 0.78, 8.66], [-10.8, 1.56, 10.82], [-9.46, 0.78, 12.96], [-10.79, 1.56, 15.1], [-9.44, 0.77, 17.15], [-8.1, 1.56, 6.61], [-6.75, 0.78, 8.66], [-8.1, 1.56, 10.82], [-6.75, 0.78, 12.96], [-8.12, 1.55, 15.09], [-6.75, 0.76, 17.09], [-9.45, -0.78, 6.61], [-8.1, -1.56, 8.66], [-9.45, -0.78, 10.82], [-8.11, -1.56, 12.96], [-9.45, -0.77, 15.1], [-8.09, 3.1, 17.14], [-5.4, 1.56, 6.61], [-4.05, 0.78, 8.66], [-5.4, 1.56, 10.82], [-4.05, 0.78, 12.96], [-5.38, 1.56, 15.09], [-4.06, 0.77, 17.15], [-6.75, -0.78, 6.61], [-5.4, 3.12, 8.66], [-6.75, -0.78, 10.82], [-5.39, 3.12, 12.96], [-6.75, -0.8, 15.07], [-5.42, 3.1, 17.14], [-2.7, 1.56, 6.61], [-1.35, 0.78, 8.66], [-2.7, 1.56, 10.82], [-1.36, 0.78, 12.97], [-2.71, 1.56, 15.1], [-1.35, 0.76, 17.12], [-4.05, 3.89, 6.61], [-2.7, 3.12, 8.66], [-4.05, 3.89, 10.82], [-2.71, 3.12, 12.96], [-4.05, 3.9, 15.1], [-2.69, 3.1, 17.16], [-12.15, -0.78, 6.61], [-10.8, -1.56, 8.66], [-0.0, 1.56, 10.82], [-10.79, -1.56, 12.96], [-12.14, -0.79, 15.09], [-10.81, -1.57, 17.16], [-1.35, 3.89, 6.61], [-12.15, 0.78, 8.66], [-1.35, 3.89, 10.82], [-12.15, 0.78, 12.97], [-1.36, 3.88, 15.09], [-12.15, 0.76, 17.12], [-11.59, -1.71, 36.64], [-1.87, 0.62, 35.43], [-11.59, -1.71, 33.82], [-1.87, 0.62, 32.3], [-11.59, -1.71, 30.68], [-1.87, 0.62, 29.46], [-11.59, -1.71, 26.67], [-1.87, 0.63, 25.45], [-11.59, -1.71, 23.83], [-1.87, 0.62, 22.32], [-11.59, -1.71, 20.62], [-1.9, 0.62, 19.51], [-4.3, 0.63, 36.64], [-6.73, 0.62, 35.43], [-4.3, 0.62, 33.82], [-6.73, 0.62, 32.3], [-4.3, 0.63, 30.68], [-6.73, 0.62, 29.46], [-4.3, 0.62, 26.67], [-6.73, 0.63, 25.45], [-4.3, 0.62, 23.83], [-6.73, 0.63, 22.33], [-4.3, 0.63, 20.62], [-6.73, 0.63, 19.53], [-1.87, 2.96, 36.64], [-4.3, 2.96, 35.43], [-1.87, 2.96, 33.82], [-4.3, 2.96, 32.3], [-1.87, 2.96, 30.68], [-4.3, 2.96, 29.46], [-1.87, 2.96, 26.67], [-4.3, 2.96, 25.45], [-1.87, 2.96, 23.83], [-4.3, 2.96, 22.29], [-1.87, 2.96, 20.63], [-4.26, 2.94, 19.39], [-9.16, 0.63, 36.64], [-11.59, 0.62, 35.43], [-9.16, 0.62, 33.82], [-11.59, 0.62, 32.3], [-9.16, 0.63, 30.68], [-11.59, 0.62, 29.46], [-9.16, 0.62, 26.67], [-11.59, 0.63, 25.45], [-9.16, 0.62, 23.83], [-11.59, 0.62, 22.32], [-9.16, 0.63, 20.62], [-11.56, 0.62, 19.5], [-6.73, 2.96, 36.64], [-9.16, -1.71, 35.43], [-6.73, 2.96, 33.82], [-9.16, -1.71, 32.3], [-6.73, 2.96, 30.68], [-9.16, -1.71, 29.46], [-6.73, 2.96, 26.67], [-9.16, -1.71, 25.45], [-6.73, 2.96, 23.83], [-9.15, -1.71, 22.29], [-6.73, 2.96, 20.61], [-9.2, -1.73, 19.39]], "largest_force_eV_per_A": 0.065}, "run_times": ["structure search with the learned potential PET-MAD and D3 (114 atoms): 161 s on 16 vCPUs (AMD EPYC).", "r²SCAN+rVV10 relaxation of a slab in our DFT code, 3 runs (54 to 114 atoms): 45 to 378 s each on 16 vCPUs (AMD EPYC).", "r²SCAN+rVV10 single point of a slab in our DFT code (114 atoms): 416 s on 60 vCPUs (Intel Xeon).", "r²SCAN+rVV10 single point of a slab in our DFT code, 2 runs (54 to 60 atoms): 108 to 176 s each on 16 vCPUs (AMD EPYC, Intel Xeon)."]}